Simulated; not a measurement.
{"material": "amorphous SiO₂/largely crystalline HfO₂ with an oxide layer of 75% La and 25% Lu", "family": "dipole layers between amorphous silica and largely crystalline hafnia", "design": {"dopant": "Lu", "codopant": "La", "share": 75}, "added_cations_1e14_per_cm2": {"La": 5.44, "Lu": 1.81}, "method": "Learned potentials made this structure. NEP89 quenched the two films, and PET-MAD relaxed them, and then, with every mass set to 25 u, melted the middle of the stack at 5000 K, held it at 3200 K for 4.5 ps, cooled it to 1400 K in 9 ps and then to 100 K, and relaxed it. r²SCAN at 500 eV (PAW, Γ point, dipole correction) then relaxed it for up to 12 steps, towards 0.12 eV/Å. Atoms tagged 0 stayed where the potentials put them, and those tagged 2 moved as one body. The undoped stacks' and crystalline oxides' values were calculated beforehand in the DFT code, with the same PAW files. A threshold shift is the vacuum step of a blank, which is the same stack with a layer of HfO₂, less this stack's.", "check_against_measurements": "This method missed its check: for six elements, differences between mean shifts were 0.32 V off, where 0.25 was allowed and predicting no change gives 0.44. That supports a large change's direction, and not its size. The other quantities are unchecked. No measured shift was compared for Lu.", "limits": "There is no silicon channel, gate metal or fixed charge, and the layer was put at the interface by hand. The potentials have no explicit long-range electrostatics. PET-MAD's energies favour large dipoles more than r²SCAN's do, so it probably exaggerates differences between layers. The slab's free faces can set its gap. The melt's height is fixed by an assumed volume for each oxide, which the added thickness mostly repeats.", "note": "This is one small glass. Its step scatters from glass to glass by 0.6 to 1.2 V, depending on the layer, so only the mean of many is a prediction. A state's shares are as the DFT code divides it among the atoms, and another division would give other shares.", "zero_of_the_shifts": "The blank only adds HfO₂ to HfO₂, which should shift nothing, yet its vacuum step lies 0.26 ± 0.05 V from that of the stack with no layer, for an unknown cause. So the zero of these shifts is unsure by about that much, and those from the blank were mostly more negative than the measured ones.", "threshold_shift_of_all_cells_V": {"mean": -0.518, "standard_error": 0.065, "cells": 128, "mean_from_the_stack_with_no_layer": -0.254}, "r2SCAN": {"vacuum_step_hafnia_less_silica_eV": -2.616, "slab_gap_eV": 3.29, "highest_filled_state_shares": {"O": 0.81, "Si": 0.03, "Hf": 0.0, "La": 0.0, "Lu": 0.16}, "lowest_empty_state_shares": {"O": 0.39, "Si": 0.0, "Hf": 0.6, "La": 0.01, "Lu": 0.0}, "threshold_shift_V": 0.613, "largest_force_left_eV_per_angstrom": 0.088, "dopants": {"La": {"effective_coordination_number": 5.44, "oxygen_bond_angstrom": 2.448, "share_of_its_oxygens_on_Si": 0.46, "share_of_its_oxygens_on_Hf": 0.54}, "Lu": {"effective_coordination_number": 3.96, "oxygen_bond_angstrom": 2.096, "share_of_its_oxygens_on_Si": 0.78, "share_of_its_oxygens_on_Hf": 0.11}}, "Si_O_Si_bridges": 42, "oxygens_on_one_Si": 12, "O_O_bonds": 0}, "structure_from_the_learned_potentials": {"cell_angstrom": [10.5, 10.5, 30.0], "elements": "O O Si O Si Si Si O O O O Si O O O O O O O Si O Si O Si O Si Si O O Si O Si O O O O O Si O O Si O Si Si O O Si O O O O Si Si O O O Si O Si O O O O O O O O Si O Si Si O Hf O O Hf O Hf O O Hf O Hf O O O O O Hf Hf O O Hf O O O O Hf O O Hf O O O O O O O Hf Hf O O O O Hf O Hf O Hf Hf O O Hf Hf Hf O O Hf O O Hf O Hf O O O O Hf O Hf O O O O La O Lu O O O O Lu La O La La O La O O La O O O", "tags": "01110001101101101001010101101101101111000100010111111011000110001001110122111111122221211221121121211211112212212122222112221121222221112211212111111111111111111111", "positions_angstrom": [[1.367, 3.552, 9.166], [3.164, 5.278, 10.224], [6.761, 5.002, 9.767], [2.039, 3.808, 13.9], [2.68, 0.043, 7.371], [1.785, 3.06, 7.67], [7.221, 2.867, 6.055], [6.112, 2.196, 16.323], [5.941, 5.882, 16.337], [1.906, 1.447, 7.603], [6.801, 8.773, 11.856], [4.132, 6.339, 11.022], [5.672, 4.278, 8.758], [2.22, 8.735, 13.412], [3.349, 6.378, 12.49], [3.459, 10.0, 8.717], [4.26, 2.326, 13.286], [0.466, 3.497, 6.745], [2.461, 7.602, 8.697], [0.828, 4.695, 13.218], [6.526, 1.433, 5.654], [8.928, 7.876, 15.595], [8.234, 2.994, 7.407], [7.792, 9.536, 10.736], [9.153, 5.465, 6.677], [3.573, 3.428, 14.283], [8.374, 3.822, 14.416], [6.089, 9.77, 6.888], [9.052, 8.475, 10.854], [6.762, 8.498, 13.483], [8.081, 5.749, 8.996], [0.109, 8.84, 10.959], [0.997, 4.481, 11.62], [5.876, 3.805, 6.268], [3.047, 0.352, 12.007], [1.068, 6.25, 13.65], [5.681, 5.948, 10.709], [2.126, 4.057, 10.505], [10.291, 7.312, 7.99], [7.688, 7.738, 7.465], [4.943, 3.433, 7.579], [8.255, 0.473, 11.2], [8.811, 6.591, 7.798], [9.366, 3.856, 6.525], [3.839, 0.305, 6.223], [3.891, 7.953, 10.758], [5.399, 0.698, 6.62], [2.974, 2.804, 11.071], [9.446, 6.417, 16.05], [4.611, 4.684, 14.489], [3.565, 5.903, 18.487], [1.98, 7.256, 12.723], [5.924, 5.722, 14.702], [5.242, 8.067, 8.678], [7.433, 3.954, 10.739], [1.575, 0.639, 14.207], [3.756, 8.474, 9.249], [8.5, 3.417, 5.135], [6.584, 8.789, 8.055], [5.348, 1.462, 11.156], [1.034, 7.571, 11.433], [1.533, 9.385, 7.075], [3.312, 3.668, 7.368], [7.314, 9.8, 9.104], [8.243, 8.085, 14.134], [0.505, 9.265, 9.467], [5.182, 1.82, 7.81], [1.791, 10.294, 12.868], [7.784, 2.549, 13.677], [3.926, 1.701, 11.756], [1.046, 8.33, 8.253], [0.481, 10.064, 11.963], [8.434, 9.607, 23.33], [4.936, 0.542, 24.857], [6.468, 8.59, 19.295], [10.376, 5.641, 20.676], [3.322, 0.294, 20.071], [3.225, 5.38, 20.353], [3.305, 3.463, 19.376], [5.119, 9.483, 21.265], [9.814, 2.273, 20.43], [10.181, 5.474, 23.049], [1.429, 4.355, 23.334], [3.184, 0.219, 23.046], [3.182, 5.466, 23.04], [1.63, 6.817, 20.48], [10.184, 0.224, 23.038], [7.323, 5.055, 14.224], [3.387, 2.16, 20.812], [6.684, 6.942, 24.431], [1.432, 0.541, 24.859], [7.896, 1.738, 20.749], [6.65, 0.148, 20.274], [1.429, 2.983, 24.808], [4.506, 6.981, 20.78], [9.909, 0.264, 19.648], [4.929, 2.984, 24.812], [7.793, 2.166, 17.345], [3.181, 2.94, 22.852], [6.186, 9.807, 14.195], [6.698, 3.548, 20.567], [8.431, 5.794, 24.865], [1.43, 0.769, 17.398], [1.334, 1.76, 20.425], [10.183, 5.444, 18.789], [9.22, 0.946, 16.549], [10.182, 8.197, 22.852], [6.683, 8.196, 22.848], [6.571, 7.386, 20.795], [10.183, 6.944, 24.436], [4.933, 5.793, 24.854], [3.022, 7.467, 16.157], [10.184, 2.948, 22.851], [5.409, 1.782, 20.483], [3.184, 6.939, 24.427], [3.183, 8.192, 22.843], [10.184, 1.691, 24.432], [6.685, 0.223, 23.041], [6.684, 1.689, 24.436], [1.499, 0.07, 19.198], [8.176, 9.545, 21.234], [8.434, 0.541, 24.858], [1.433, 9.606, 23.33], [3.183, 1.689, 24.436], [9.968, 8.818, 20.648], [6.722, 3.492, 18.56], [8.432, 8.236, 24.804], [3.29, 8.656, 20.634], [4.932, 8.234, 24.802], [8.435, 2.983, 24.806], [4.932, 4.351, 23.333], [6.684, 5.47, 23.042], [8.433, 4.358, 23.336], [1.832, 4.299, 16.829], [4.252, 10.044, 16.35], [8.75, 4.181, 21.133], [1.435, 8.234, 24.803], [4.934, 9.605, 23.33], [2.743, 8.791, 18.721], [9.075, 9.816, 17.62], [1.435, 5.793, 24.86], [1.375, 9.425, 21.178], [6.678, 2.944, 22.855], [9.428, 2.825, 18.625], [8.097, 5.554, 17.784], [8.918, 7.092, 20.703], [7.246, 2.159, 11.674], [7.387, 0.373, 18.375], [9.946, 4.129, 13.863], [7.861, 8.342, 16.817], [6.779, 5.634, 19.934], [5.152, 0.888, 15.068], [4.329, 3.936, 17.331], [10.137, 8.928, 15.948], [4.93, 8.065, 17.241], [0.711, 2.561, 16.075], [8.636, 3.63, 16.042], [1.384, 6.43, 17.377], [4.822, 4.227, 21.264], [10.463, 8.651, 18.687], [2.052, 9.504, 15.885], [3.474, 2.525, 15.617], [1.433, 4.369, 21.22], [5.824, 7.158, 13.923]]}, "structure_after_r2SCAN": {"cell_angstrom": [10.5, 10.5, 30.0], "elements": "O O Si O Si Si Si O O O O Si O O O O O O O Si O Si O Si O Si Si O O Si O Si O O O O O Si O O Si O Si Si O O Si O O O O Si Si O O O Si O Si O O O O O O O O Si O Si Si O Hf O O Hf O Hf O O Hf O Hf O O O O O Hf Hf O O Hf O O O O Hf O O Hf O O O O O O O Hf Hf O O O O Hf O Hf O Hf Hf O O Hf Hf Hf O O Hf O O Hf O Hf O O O O Hf O Hf O O O O La O Lu O O O O Lu La O La La O La O O La O O O", "tags": "01110001101101101001010101101101101111000100010111111011000110001001110122111111122221211221121121211211112212212122222112221121222221112211212111111111111111111111", "positions_angstrom": [[1.367, 3.552, 9.166], [3.173, 5.312, 10.205], [6.759, 5.014, 9.762], [2.13, 3.865, 13.861], [2.68, 0.043, 7.371], [1.785, 3.06, 7.67], [7.221, 2.867, 6.055], [6.226, 2.238, 16.31], [6.038, 5.906, 16.286], [1.906, 1.447, 7.603], [6.827, 8.8, 11.84], [4.143, 6.36, 11.01], [5.672, 4.278, 8.758], [2.267, 8.778, 13.381], [3.382, 6.4, 12.488], [3.459, 10.0, 8.717], [4.345, 2.38, 13.205], [0.466, 3.497, 6.745], [2.461, 7.602, 8.697], [0.895, 4.728, 13.189], [6.526, 1.433, 5.654], [9.039, 7.923, 15.542], [8.234, 2.994, 7.407], [7.822, 9.545, 10.715], [9.153, 5.465, 6.677], [3.668, 3.481, 14.214], [8.453, 3.853, 14.382], [6.089, 9.77, 6.888], [9.07, 8.472, 10.855], [6.865, 8.534, 13.459], [8.081, 5.749, 8.996], [0.123, 8.852, 10.96], [1.036, 4.488, 11.6], [5.876, 3.805, 6.268], [3.078, 0.387, 11.957], [1.105, 6.282, 13.632], [5.688, 5.969, 10.7], [2.157, 4.075, 10.476], [10.291, 7.312, 7.99], [7.688, 7.738, 7.465], [4.943, 3.433, 7.579], [8.322, 0.471, 11.175], [8.811, 6.591, 7.798], [9.366, 3.856, 6.525], [3.839, 0.305, 6.223], [3.895, 7.977, 10.762], [5.399, 0.698, 6.62], [3.041, 2.835, 11.011], [9.564, 6.47, 16.004], [4.719, 4.729, 14.41], [3.723, 6.0, 18.454], [2.017, 7.292, 12.707], [6.025, 5.758, 14.65], [5.242, 8.067, 8.678], [7.412, 3.98, 10.763], [1.637, 0.703, 14.156], [3.756, 8.474, 9.249], [8.5, 3.417, 5.135], [6.584, 8.789, 8.055], [5.388, 1.434, 11.089], [1.062, 7.591, 11.426], [1.533, 9.385, 7.075], [3.312, 3.668, 7.368], [7.314, 9.8, 9.104], [8.355, 8.108, 14.078], [0.505, 9.265, 9.467], [5.182, 1.82, 7.81], [1.831, 10.331, 12.828], [7.834, 2.569, 13.681], [3.974, 1.718, 11.693], [1.046, 8.33, 8.253], [0.504, 10.084, 11.953], [8.552, 9.685, 23.291], [5.054, 0.62, 24.818], [6.559, 8.649, 19.229], [10.49, 5.718, 20.631], [3.452, 0.385, 20.026], [3.36, 5.475, 20.306], [3.435, 3.552, 19.337], [5.25, 9.567, 21.225], [9.927, 2.352, 20.373], [10.299, 5.553, 23.009], [1.547, 4.434, 23.295], [3.302, 0.297, 23.006], [3.3, 5.544, 23.0], [1.744, 6.88, 20.405], [10.302, 0.302, 22.998], [7.427, 5.104, 14.172], [3.494, 2.252, 20.769], [6.802, 7.02, 24.391], [1.55, 0.619, 24.819], [8.01, 1.82, 20.697], [6.756, 0.239, 20.233], [1.547, 3.061, 24.769], [4.626, 7.07, 20.766], [10.032, 0.341, 19.621], [5.047, 3.062, 24.773], [7.902, 2.226, 17.323], [3.299, 3.018, 22.813], [6.338, 9.848, 14.199], [6.809, 3.639, 20.52], [8.549, 5.872, 24.825], [1.555, 0.876, 17.37], [1.453, 1.844, 20.387], [10.289, 5.54, 18.753], [9.344, 1.015, 16.543], [10.3, 8.276, 22.812], [6.801, 8.274, 22.808], [6.692, 7.481, 20.751], [10.301, 7.023, 24.397], [5.051, 5.871, 24.814], [3.14, 7.579, 16.112], [10.302, 3.026, 22.811], [5.523, 1.874, 20.444], [3.302, 7.017, 24.388], [3.301, 8.27, 22.804], [10.302, 1.769, 24.393], [6.803, 0.301, 23.001], [6.802, 1.767, 24.396], [1.621, 0.157, 19.156], [8.278, 9.622, 21.186], [8.552, 0.619, 24.819], [1.551, 9.684, 23.29], [3.301, 1.767, 24.397], [10.086, 8.909, 20.608], [6.849, 3.571, 18.525], [8.55, 8.314, 24.764], [3.416, 8.749, 20.574], [5.05, 8.312, 24.762], [8.553, 3.061, 24.766], [5.05, 4.429, 23.294], [6.802, 5.549, 23.003], [8.551, 4.436, 23.296], [1.97, 4.398, 16.802], [4.375, 10.144, 16.256], [8.875, 4.265, 21.094], [1.553, 8.313, 24.763], [5.052, 9.683, 23.29], [2.839, 8.887, 18.677], [9.172, 9.869, 17.567], [1.553, 5.872, 24.82], [1.5, 9.501, 21.14], [6.796, 3.022, 22.815], [9.557, 2.918, 18.581], [8.208, 5.628, 17.731], [9.044, 7.178, 20.678], [7.28, 2.151, 11.662], [7.501, 0.43, 18.342], [10.028, 4.135, 13.844], [7.956, 8.378, 16.756], [6.898, 5.72, 19.907], [5.297, 0.98, 14.982], [4.438, 4.011, 17.27], [10.229, 8.993, 15.903], [5.094, 8.168, 17.104], [0.823, 2.67, 16.042], [8.715, 3.684, 16.01], [1.529, 6.537, 17.39], [4.938, 4.315, 21.23], [10.562, 8.724, 18.649], [2.166, 9.618, 15.837], [3.59, 2.586, 15.553], [1.555, 4.454, 21.191], [5.912, 7.213, 13.92]]}, "run_times": ["melt and quench of 2 cells with the learned potential PET-MAD, 64 runs (164 atoms): 2,238 to 6,788 s each on 4 vCPUs (AMD EPYC, Intel Xeon).", "r²SCAN relaxation, 128 runs (164 atoms): 142 to 1,430 s each on 16 vCPUs (AMD EPYC, Intel Xeon).", "HSE06 single point, 4 runs (164 atoms): 454 to 847 s each on 16 vCPUs (AMD EPYC, Intel Xeon)."]}